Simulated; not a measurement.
{"material": "InAs₀.₁₂₅P₀.₇₅Sb₀.₁₂₅/Hg₀.₁₈₇₅Zn₀.₆₈₇₅Mg₀.₁₂₅Se on InP(110)", "family": "junctions between semiconductors of different families", "design": {"substrate": "InP", "face": "110", "first": "InAs0.125P0.75Sb0.125", "second": "Hg0.1875Zn0.6875Mg0.125Se"}, "junction": "InAs₀.₁₂₅P₀.₇₅Sb₀.₁₂₅/Hg₀.₁₈₇₅Zn₀.₆₈₇₅Mg₀.₁₂₅Se on InP(110)", "substrate": "InP", "face": "110", "method": "VASP. Each layer is strained to the substrate's lattice and relaxed in r²SCAN+rVV10. Its band edges are HSE06's, plus the shift that spin–orbit coupling gives the valence edge in r²SCAN. A superlattice of the two, relaxed in r²SCAN, lines them up. An alloy's conduction edge is the centre of its lowest unfolded valley. Its valence edge comes from the centre of its cell's three top levels, split again by the standard three-band formula, with its parents' calculated splitting under this strain and the cell's own strength of spin–orbit coupling.", "check_against_measurements": {"summary": "Against 14 measured junctions between families, the barrier for holes missed by 0.38 eV on average and by up to 0.75. Ten have germanium or its tin alloy as one side, six of them from one laboratory, and all ten steps came out too large in size. Only two join a III–V to a II–VI, and both came out about 0.2 eV too small. The other two, with silicon and copper chloride, came out 0.6 eV too small, and silicon-rich layers were left out of these rules after that was seen. Ten were measured on (001), where the offset depends on the interface's make-up, and all were calculated on (110). Barriers for electrons missed by 0.34 on average, their changes were no better than predicting none, and the gaps weren't scored.", "properties": {"barrier for holes": {"bar": "missed, with values 0.38 eV off on average against a bar of 0.34, though its error in a change is 0.17 where predicting no change has 0.49", "least_change_taken_as_resolved": "0.65 eV"}}, "failed": {"barrier for electrons": "an error in a change of 0.34 eV, against a bar of 0.17 and 0.33 for predicting no change"}}, "limits": "The atoms are at rest and the interfaces abrupt. Each layer is taken as coherent and uniform, whether or not it could be grown so. This method's gaps are mostly too small, by up to about 0.3 eV in cubic III–V compounds, 0.5 in cubic II–VI ones and 0.9 in ZnO, so it can close a narrow gap that is really open. Real interfaces between families mix and dope each other, which is left out. Against the centre of the top levels in cells of 256 atoms, in r²SCAN without spin–orbit coupling, an alloy's valence edge was mostly within 0.04 eV, but up to 0.12 too low in alloys of very unlike anions, whose highest, partly localised level lay up to 0.18 above it. The small cell also mixes the valleys, so the conduction edge can lie 0.3 eV above the cell's lowest level, and is then uncertain by about 0.1.", "definition": "A barrier is the step in energy that a carrier meets in passing from the first layer into the second, as the mean of the superlattice's two interfaces. For electrons it is the second layer's conduction edge less the first's, and for holes the first layer's valence edge less the second's.", "barriers_eV": {"HSE06": {"electrons": -0.058, "holes": 0.798}, "HSE06 with spin–orbit coupling": {"electrons": -0.058, "holes": 0.798}}, "alignment_as_calculated": "of type II, with electrons in the second layer and holes in the first, whose edges lie 0.79 eV apart, though its smaller barrier is near enough to zero for the method's error to change the type", "first_layer": {"material": "InAs0.125P0.75Sb0.125", "cell": "one special quasirandom structure of 32 atoms", "unstrained_a_by_Vegards_law_A": 5.99, "mean_strain_in_plane_percent": -1.75, "strain_along_growth_axis_percent": 1.28, "mean_tensile_stress_in_plane_GPa": -2.2, "mean_bond_lengths_A": {"In–As": 2.608, "In–P": 2.546, "In–Sb": 2.732}, "band_gap_eV": {"HSE06": 0.918, "HSE06 with spin–orbit coupling": 0.847}, "HSE06_valleys_above_conduction_edge_eV": {"Γ": [0.0], "L": [1.0, 0.99, 0.7, 0.7], "X": [1.12, 1.12, 0.9], "Δ": [1.18, 1.18, 0.96]}, "splitting_of_top_two_valence_bands_from_its_parents_under_this_strain_eV": 0.102, "small_cells_own_highest_level_above_the_valence_edge_eV": 0.004, "structure_before_relaxing": {"cell_A": [[8.323, 0.0, 0.0], [0.0, 11.77, 0.0], [0.0, 0.0, 8.562]], "symbols": ["In", "As", "In", "P", "In", "P", "In", "P", "In", "Sb", "In", "As", "In", "P", "In", "Sb", "In", "P", "In", "P", "In", "P", "In", "P", "In", "P", "In", "P", "In", "P", "In", "P"], "positions_A": [[0.0, 0.0, 1.07], [0.0, 1.471, 3.211], [2.081, 2.942, 3.211], [2.081, 4.414, 1.07], [0.0, 0.0, 5.351], [0.0, 1.471, 7.491], [2.081, 2.942, 7.491], [2.081, 4.414, 5.351], [0.0, 5.885, 1.07], [0.0, 7.356, 3.211], [2.081, 8.828, 3.211], [2.081, 10.299, 1.07], [0.0, 5.885, 5.351], [0.0, 7.356, 7.491], [2.081, 8.828, 7.491], [2.081, 10.299, 5.351], [4.161, 0.0, 1.07], [4.161, 1.471, 3.211], [6.242, 2.942, 3.211], [6.242, 4.414, 1.07], [4.161, 0.0, 5.351], [4.161, 1.471, 7.491], [6.242, 2.942, 7.491], [6.242, 4.414, 5.351], [4.161, 5.885, 1.07], [4.161, 7.356, 3.211], [6.242, 8.828, 3.211], [6.242, 10.299, 1.07], [4.161, 5.885, 5.351], [4.161, 7.356, 7.491], [6.242, 8.828, 7.491], [6.242, 10.299, 5.351]]}, "structure_after_relaxing": {"cell_A": [[8.323, 0.0, 0.0], [0.0, 11.77, 0.0], [0.0, 0.0, 8.58]], "symbols": ["In", "As", "In", "P", "In", "P", "In", "P", "In", "Sb", "In", "As", "In", "P", "In", "Sb", "In", "P", "In", "P", "In", "P", "In", "P", "In", "P", "In", "P", "In", "P", "In", "P"], "positions_A": [[-0.052, 0.02, 1.029], [-0.023, 1.5, 3.201], [2.119, 2.996, 3.22], [2.116, 4.369, 1.046], [-0.135, 0.097, 5.408], [-0.027, 1.511, 7.526], [2.101, 2.928, 7.509], [2.115, 4.371, 5.393], [-0.014, 5.749, 0.951], [-0.029, 7.292, 3.208], [2.227, 8.804, 3.11], [2.109, 10.322, 1.021], [-0.0, 5.776, 5.494], [-0.046, 7.294, 7.528], [2.085, 8.667, 7.59], [2.098, 10.299, 5.389], [4.209, 0.093, 1.052], [4.189, 1.511, 3.2], [6.208, 3.038, 3.209], [6.21, 4.367, 1.046], [4.272, 0.169, 5.376], [4.187, 1.505, 7.522], [6.22, 2.972, 7.518], [6.212, 4.376, 5.391], [4.184, 5.873, 1.064], [4.22, 7.284, 3.203], [6.128, 8.966, 3.222], [6.208, 10.307, 1.044], [4.168, 5.895, 5.372], [4.196, 7.284, 7.523], [6.22, 8.834, 7.513], [6.199, 10.311, 5.399]]}}, "second_layer": {"material": "Hg0.1875Zn0.6875Mg0.125Se", "cell": "one special quasirandom structure of 32 atoms", "unstrained_a_by_Vegards_law_A": 5.78, "mean_strain_in_plane_percent": 1.82, "strain_along_growth_axis_percent": -1.5, "mean_tensile_stress_in_plane_GPa": 2.1, "mean_bond_lengths_A": {"Hg–Se": 2.662, "Mg–Se": 2.569, "Zn–Se": 2.478}, "band_gap_eV": {"HSE06": 1.658, "HSE06 with spin–orbit coupling": 1.587}, "HSE06_valleys_above_conduction_edge_eV": {"Γ": [0.0], "L": [1.39, 1.39, 1.6, 1.6], "X": [2.06, 1.97, 1.92], "Δ": [2.16, 2.08, 2.01]}, "splitting_of_top_two_valence_bands_from_its_parents_under_this_strain_eV": 0.132, "small_cells_own_highest_level_above_the_valence_edge_eV": 0.023, "structure_before_relaxing": {"cell_A": [[8.323, 0.0, 0.0], [0.0, 11.77, 0.0], [0.0, 0.0, 8.086]], "symbols": ["Hg", "Se", "Hg", "Se", "Zn", "Se", "Zn", "Se", "Mg", "Se", "Hg", "Se", "Zn", "Se", "Zn", "Se", "Zn", "Se", "Zn", "Se", "Zn", "Se", "Zn", "Se", "Zn", "Se", "Mg", "Se", "Zn", "Se", "Zn", "Se"], "positions_A": [[0.0, 0.0, 1.011], [0.0, 1.471, 3.032], [2.081, 2.942, 3.032], [2.081, 4.414, 1.011], [0.0, 0.0, 5.054], [0.0, 1.471, 7.076], [2.081, 2.942, 7.076], [2.081, 4.414, 5.054], [0.0, 5.885, 1.011], [0.0, 7.356, 3.032], [2.081, 8.828, 3.032], [2.081, 10.299, 1.011], [0.0, 5.885, 5.054], [0.0, 7.356, 7.076], [2.081, 8.828, 7.076], [2.081, 10.299, 5.054], [4.161, 0.0, 1.011], [4.161, 1.471, 3.032], [6.242, 2.942, 3.032], [6.242, 4.414, 1.011], [4.161, 0.0, 5.054], [4.161, 1.471, 7.076], [6.242, 2.942, 7.076], [6.242, 4.414, 5.054], [4.161, 5.885, 1.011], [4.161, 7.356, 3.032], [6.242, 8.828, 3.032], [6.242, 10.299, 1.011], [4.161, 5.885, 5.054], [4.161, 7.356, 7.076], [6.242, 8.828, 7.076], [6.242, 10.299, 5.054]]}, "structure_after_relaxing": {"cell_A": [[8.323, 0.0, 0.0], [0.0, 11.77, 0.0], [0.0, 0.0, 8.052]], "symbols": ["Hg", "Se", "Hg", "Se", "Zn", "Se", "Zn", "Se", "Mg", "Se", "Hg", "Se", "Zn", "Se", "Zn", "Se", "Zn", "Se", "Zn", "Se", "Zn", "Se", "Zn", "Se", "Zn", "Se", "Mg", "Se", "Zn", "Se", "Zn", "Se"], "positions_A": [[-0.027, -0.029, 0.951], [-0.128, 1.487, 3.132], [2.122, 2.914, 3.038], [2.138, 4.472, 0.878], [-0.031, 0.015, 5.094], [0.005, 1.643, 6.937], [2.114, 2.961, 7.003], [2.079, 4.552, 5.141], [-0.038, 5.848, 0.97], [-0.066, 7.266, 3.084], [2.139, 8.773, 3.067], [2.209, 10.307, 0.892], [-0.033, 5.877, 5.095], [-0.01, 7.46, 7.002], [2.111, 8.805, 6.997], [2.08, 10.444, 5.144], [4.187, 0.014, 0.944], [4.286, 1.364, 3.021], [6.204, 2.943, 3.065], [6.176, 4.34, 1.007], [4.185, 0.008, 5.086], [4.159, 1.525, 7.033], [6.211, 2.935, 7.034], [6.231, 4.425, 5.062], [4.188, 5.832, 0.945], [4.25, 7.165, 3.02], [6.223, 8.817, 3.052], [6.103, 10.235, 0.931], [4.186, 5.839, 5.083], [4.172, 7.367, 7.024], [6.212, 8.803, 6.996], [6.236, 10.371, 5.101]]}}, "superlattice_before_relaxing": {"cell_A": [[8.323, 0.0, 0.0], [0.0, 11.77, 0.0], [0.0, 0.0, 33.263]], "symbols": ["In", "As", "In", "P", "In", "P", "In", "P", "In", "Sb", "In", "As", "In", "P", "In", "Sb", "In", "P", "In", "P", "In", "P", "In", "P", "In", "P", "In", "P", "In", "P", "In", "P", "In", "As", "In", "P", "In", "P", "In", "P", "In", "Sb", "In", "As", "In", "P", "In", "Sb", "In", "P", "In", "P", "In", "P", "In", "P", "In", "P", "In", "P", "In", "P", "In", "P", "Hg", "Se", "Hg", "Se", "Zn", "Se", "Zn", "Se", "Mg", "Se", "Hg", "Se", "Zn", "Se", "Zn", "Se", "Zn", "Se", "Zn", "Se", "Zn", "Se", "Zn", "Se", "Zn", "Se", "Mg", "Se", "Zn", "Se", "Zn", "Se", "Hg", "Se", "Hg", "Se", "Zn", "Se", "Zn", "Se", "Mg", "Se", "Hg", "Se", "Zn", "Se", "Zn", "Se", "Zn", "Se", "Zn", "Se", "Zn", "Se", "Zn", "Se", "Zn", "Se", "Mg", "Se", "Zn", "Se", "Zn", "Se"], "positions_A": [[8.27, 0.02, 1.029], [8.299, 1.5, 3.201], [2.119, 2.996, 3.22], [2.116, 4.369, 1.046], [8.188, 0.097, 5.408], [8.295, 1.511, 7.526], [2.101, 2.928, 7.509], [2.115, 4.371, 5.393], [8.308, 5.749, 0.951], [8.293, 7.292, 3.208], [2.227, 8.804, 3.11], [2.109, 10.322, 1.021], [8.322, 5.776, 5.494], [8.277, 7.294, 7.528], [2.085, 8.667, 7.59], [2.098, 10.299, 5.389], [4.209, 0.093, 1.052], [4.189, 1.511, 3.2], [6.208, 3.038, 3.209], [6.21, 4.367, 1.046], [4.272, 0.169, 5.376], [4.187, 1.505, 7.522], [6.22, 2.972, 7.518], [6.212, 4.376, 5.391], [4.184, 5.873, 1.064], [4.22, 7.284, 3.203], [6.128, 8.966, 3.222], [6.208, 10.307, 1.044], [4.168, 5.895, 5.372], [4.196, 7.284, 7.523], [6.22, 8.834, 7.513], [6.199, 10.311, 5.399], [8.27, 0.02, 9.609], [8.299, 1.5, 11.781], [2.119, 2.996, 11.8], [2.116, 4.369, 9.626], [8.188, 0.097, 13.988], [8.295, 1.511, 16.106], [2.101, 2.928, 16.088], [2.115, 4.371, 13.973], [8.308, 5.749, 9.531], [8.293, 7.292, 11.788], [2.227, 8.804, 11.69], [2.109, 10.322, 9.601], [8.322, 5.776, 14.074], [8.277, 7.294, 16.108], [2.085, 8.667, 16.17], [2.098, 10.299, 13.969], [4.209, 0.093, 9.632], [4.189, 1.511, 11.779], [6.208, 3.038, 11.789], [6.21, 4.367, 9.626], [4.272, 0.169, 13.955], [4.187, 1.505, 16.102], [6.22, 2.972, 16.098], [6.212, 4.376, 13.971], [4.184, 5.873, 9.644], [4.22, 7.284, 11.783], [6.128, 8.966, 11.802], [6.208, 10.307, 9.624], [4.168, 5.895, 13.952], [4.196, 7.284, 16.102], [6.22, 8.834, 16.093], [6.199, 10.311, 13.979], [8.295, 11.741, 18.111], [8.195, 1.487, 20.292], [2.122, 2.914, 20.198], [2.138, 4.472, 18.038], [8.292, 0.015, 22.254], [0.005, 1.643, 24.097], [2.114, 2.961, 24.163], [2.079, 4.552, 22.301], [8.284, 5.848, 18.129], [8.256, 7.266, 20.243], [2.139, 8.773, 20.227], [2.209, 10.307, 18.052], [8.29, 5.877, 22.255], [8.313, 7.46, 24.162], [2.111, 8.805, 24.156], [2.08, 10.444, 22.304], [4.187, 0.014, 18.103], [4.286, 1.364, 20.181], [6.204, 2.943, 20.225], [6.176, 4.34, 18.167], [4.185, 0.008, 22.246], [4.159, 1.525, 24.192], [6.211, 2.935, 24.194], [6.231, 4.425, 22.222], [4.188, 5.832, 18.105], [4.25, 7.165, 20.179], [6.223, 8.817, 20.212], [6.103, 10.235, 18.091], [4.186, 5.839, 22.242], [4.172, 7.367, 24.184], [6.212, 8.803, 24.155], [6.236, 10.371, 22.26], [8.295, 11.741, 26.163], [8.195, 1.487, 28.344], [2.122, 2.914, 28.249], [2.138, 4.472, 26.09], [8.292, 0.015, 30.305], [0.005, 1.643, 32.149], [2.114, 2.961, 32.215], [2.079, 4.552, 30.352], [8.284, 5.848, 26.181], [8.256, 7.266, 28.295], [2.139, 8.773, 28.279], [2.209, 10.307, 26.104], [8.29, 5.877, 30.306], [8.313, 7.46, 32.214], [2.111, 8.805, 32.208], [2.08, 10.444, 30.356], [4.187, 0.014, 26.155], [4.286, 1.364, 28.232], [6.204, 2.943, 28.277], [6.176, 4.34, 26.219], [4.185, 0.008, 30.297], [4.159, 1.525, 32.244], [6.211, 2.935, 32.246], [6.231, 4.425, 30.273], [4.188, 5.832, 26.157], [4.25, 7.165, 28.231], [6.223, 8.817, 28.263], [6.103, 10.235, 26.142], [4.186, 5.839, 30.294], [4.172, 7.367, 32.235], [6.212, 8.803, 32.207], [6.236, 10.371, 30.312]]}, "superlattice_after_relaxing": {"cell_A": [[8.323, 0.0, 0.0], [0.0, 11.77, 0.0], [0.0, 0.0, 33.263]], "symbols": ["In", "As", "In", "P", "In", "P", "In", "P", "In", "Sb", "In", "As", "In", "P", "In", "Sb", "In", "P", "In", "P", "In", "P", "In", "P", "In", "P", "In", "P", "In", "P", "In", "P", "In", "As", "In", "P", "In", "P", "In", "P", "In", "Sb", "In", "As", "In", "P", "In", "Sb", "In", "P", "In", "P", "In", "P", "In", "P", "In", "P", "In", "P", "In", "P", "In", "P", "Hg", "Se", "Hg", "Se", "Zn", "Se", "Zn", "Se", "Mg", "Se", "Hg", "Se", "Zn", "Se", "Zn", "Se", "Zn", "Se", "Zn", "Se", "Zn", "Se", "Zn", "Se", "Zn", "Se", "Mg", "Se", "Zn", "Se", "Zn", "Se", "Hg", "Se", "Hg", "Se", "Zn", "Se", "Zn", "Se", "Mg", "Se", "Hg", "Se", "Zn", "Se", "Zn", "Se", "Zn", "Se", "Zn", "Se", "Zn", "Se", "Zn", "Se", "Zn", "Se", "Mg", "Se", "Zn", "Se", "Zn", "Se"], "positions_A": [[8.283, -0.048, 1.134], [8.293, 1.541, 3.208], [2.116, 3.033, 3.213], [2.124, 4.343, 1.018], [8.189, 0.114, 5.396], [8.295, 1.538, 7.496], [2.101, 2.953, 7.482], [2.109, 4.402, 5.381], [8.314, 5.704, 0.948], [8.286, 7.307, 3.17], [2.223, 8.817, 3.012], [2.116, 10.291, 0.892], [8.318, 5.807, 5.475], [8.277, 7.321, 7.513], [2.085, 8.699, 7.551], [2.092, 10.299, 5.318], [4.191, 0.065, 1.125], [4.19, 1.553, 3.203], [6.207, 3.093, 3.143], [6.2, 4.338, 0.921], [4.261, 0.18, 5.366], [4.181, 1.522, 7.508], [6.215, 2.993, 7.481], [6.211, 4.4, 5.353], [4.176, 5.847, 1.097], [4.22, 7.305, 3.191], [6.124, 8.993, 3.207], [6.195, 10.298, 1.027], [4.165, 5.915, 5.359], [4.193, 7.31, 7.501], [6.217, 8.854, 7.486], [6.197, 10.332, 5.383], [8.269, 0.041, 9.564], [8.302, 1.52, 11.726], [2.118, 3.019, 11.739], [2.112, 4.402, 9.585], [8.197, 0.093, 13.911], [8.302, 1.614, 15.941], [2.159, 2.908, 15.917], [2.123, 4.421, 13.885], [8.301, 5.78, 9.522], [8.29, 7.296, 11.804], [2.212, 8.829, 11.678], [2.104, 10.341, 9.579], [8.329, 5.82, 14.136], [8.271, 7.286, 16.201], [2.1, 8.608, 16.161], [2.111, 10.298, 13.988], [4.206, 0.112, 9.623], [4.187, 1.534, 11.772], [6.211, 3.061, 11.765], [6.207, 4.387, 9.596], [4.263, 0.203, 13.961], [4.189, 1.44, 16.173], [6.173, 2.963, 16.01], [6.205, 4.429, 13.939], [4.183, 5.897, 9.621], [4.215, 7.321, 11.748], [6.134, 8.984, 11.748], [6.208, 10.333, 9.586], [4.162, 5.95, 13.924], [4.21, 7.218, 16.137], [6.221, 8.758, 15.931], [6.187, 10.338, 13.916], [8.295, 11.912, 17.895], [8.193, 1.422, 20.277], [2.111, 2.85, 20.228], [2.162, 4.472, 18.065], [8.29, -0.004, 22.266], [0.001, 1.613, 24.125], [2.115, 2.926, 24.2], [2.084, 4.513, 22.319], [8.291, 5.808, 18.208], [8.251, 7.242, 20.301], [2.13, 8.744, 20.297], [2.177, 10.345, 18.163], [8.294, 5.84, 22.303], [8.317, 7.439, 24.194], [2.112, 8.792, 24.186], [2.081, 10.433, 22.344], [4.194, 0.022, 18.045], [4.285, 1.322, 20.187], [6.21, 2.871, 20.291], [6.181, 4.341, 18.28], [4.188, -0.01, 22.261], [4.166, 1.5, 24.213], [6.212, 2.916, 24.219], [6.229, 4.4, 22.249], [4.224, 5.87, 18.055], [4.247, 7.148, 20.184], [6.219, 8.792, 20.23], [6.141, 10.26, 18.12], [4.186, 5.824, 22.252], [4.174, 7.349, 24.203], [6.215, 8.794, 24.193], [6.235, 10.345, 22.281], [8.295, 11.721, 26.208], [8.199, 1.48, 28.392], [2.128, 2.91, 28.324], [2.151, 4.439, 26.13], [8.287, 0.007, 30.348], [-0.003, 1.572, 32.263], [2.103, 2.978, 32.389], [2.074, 4.524, 30.451], [8.304, 5.813, 26.186], [8.25, 7.235, 28.295], [2.126, 8.739, 28.284], [2.212, 10.294, 26.128], [8.286, 5.834, 30.291], [8.297, 7.445, 32.18], [2.083, 8.846, 32.218], [2.072, 10.439, 30.331], [4.191, -0.003, 26.177], [4.289, 1.354, 28.243], [6.207, 2.926, 28.279], [6.185, 4.329, 26.234], [4.19, -0.021, 30.288], [4.163, 1.566, 32.181], [6.222, 2.966, 32.305], [6.236, 4.395, 30.281], [4.192, 5.819, 26.176], [4.246, 7.14, 28.259], [6.217, 8.786, 28.33], [6.103, 10.207, 26.198], [4.189, 5.812, 30.315], [4.174, 7.44, 32.203], [6.221, 8.907, 32.401], [6.242, 10.349, 30.375]]}, "run_times": ["r²SCAN+rVV10 relaxation of a strained layer in VASP, 2 runs (32 atoms): 1,319 to 1,896 s each on 16 vCPUs (AMD EPYC).", "r²SCAN and HSE06 levels of a strained layer in VASP, 2 runs (32 atoms): 1,298 to 2,070 s each on 16 vCPUs (AMD EPYC).", "r²SCAN levels of a strained layer, without and with spin–orbit coupling, in VASP, 2 runs (32 atoms): 554 to 591 s each on 16 vCPUs (AMD EPYC, Intel Xeon).", "r²SCAN relaxation of the superlattice in VASP (128 atoms): 4,567 s on 60 vCPUs (AMD EPYC)."]}